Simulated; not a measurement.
{"material": "amorphous B₀.₆Si₀.₄O₁.₄₆N₀.₁₆ on 4H-SiC", "family": "amorphous insulators on GaN and silicon carbide", "design": {"channel": "4H-SiC", "host": "B", "guest": "Si", "share": 0.4, "nitrogen": 0.1}, "what": "one periodic stack of amorphous B₀.₆Si₀.₄O₁.₄₆N₀.₁₆ and 4H-SiC(0001), with two interfaces", "formula": "B27C120H24N9O75Si138", "method": "Quenched from the melt with the learned potential PET-MAD, and partly relaxed in r²SCAN with the channel's inner planes held. The barriers use this stack's line-up, HSE06 edges for the channel, and dielectric-dependent PBE0 edges for the vibrating glass. The channel is two mirrored halves, whose backs are capped with hydrogen and face each other across a gap.", "check_against_measurements": {"summary": "Barriers for holes were compared with 18 photoemission values from three groups, mostly of simple oxides on GaN. A change of insulator within one group's values was 0.63 eV off, against 1.03 eV for predicting no change, but among the metal oxides alone it was hardly better than predicting no change. Barriers for electrons failed the same check (1.6 eV off, no better than no change), and oxynitrides, the interface's own dipole and the other properties are unchecked.", "properties": {"barrier for holes": {"bar": "missed, with an error in a change of 0.63 eV, where 0.5 was allowed and predicting no change gives 1.03", "least_change_taken_as_resolved": "0.65 eV"}}, "failed": {"barrier for electrons": "an error in a change of 1.63 eV, against a bar of 0.50 and 1.60 for predicting no change"}}, "known_limit": "Against 12 measured cases on GaN and SiC, ten of this method's conduction edges were within about 0.8 eV, as often high as low. MgO's was about 3 eV too low, and that of an oxide of Al and Ti 1.5 eV too high. So a change in the barrier for electrons between insulators was no better than predicting none.", "caveats": ["By our own rule, a cell is partly crystallised if its cations' strongest Bragg peak is over half a perfect crystal's. Glassy ones have 0.15 to 0.4 of it, and some lie between.", "The hybrid's gaps of these glasses can miss those of real films by about 2 eV either way. Silica's is 9.9 eV against a measured 8.9 (Afanas'ev and Stesmans, 2000), and MgO's barriers on GaN are 2.3 eV for holes and 0.1 for electrons, against a measured 1.2 and 2.8 (Supardan and colleagues, 2019)."], "quench_ps": 13.8, "partly_crystallised": false, "strongest_bragg_peak_of_the_cations": 0.129, "barriers_ev": {"electrons": 3.382, "holes": 2.774}, "r2scan_gap_at_one_k_point_ev": 2.897, "largest_force_left_ev_angstrom": 0.115, "structure_from_learned_potential": {"lattice_angstrom": [[9.228, 5.328, 0.0], [-9.228, 5.328, 0.0], [0.0, 0.0, 47.031]], "sites_fractional": [["Si", 0.9919, 0.5103, 0.5865], ["Si", 0.1712, 0.8378, 0.5817], ["Si", 0.0002, 0.9975, 0.5802], ["Si", 0.1757, 0.3307, 0.5843], ["Si", 0.3255, 0.6601, 0.5829], ["Si", 0.3318, 0.1652, 0.5801], ["Si", 0.5045, 0.5145, 0.5826], ["Si", 0.6662, 0.8347, 0.5822], ["Si", 0.4916, 0.9961, 0.5837], ["Si", 0.6609, 0.3338, 0.5833], ["Si", 0.8311, 0.6709, 0.5796], ["Si", 0.8281, 0.1569, 0.5854], ["C", 0.1623, 0.6658, 0.5701], ["C", 0.3343, 0.0015, 0.5675], ["C", 0.1654, 0.1662, 0.5681], ["C", 0.3326, 0.5002, 0.5689], ["C", 0.495, 0.8307, 0.5705], ["C", 0.4981, 0.3395, 0.5701], ["C", 0.6668, 0.6721, 0.5673], ["C", 0.8326, 0.9994, 0.5686], ["C", 0.6638, 0.1647, 0.5717], ["C", 0.8282, 0.4991, 0.5694], ["C", 0.0032, 0.8332, 0.568], ["C", 0.9997, 0.3355, 0.5755], ["Si", 0.1654, 0.6659, 0.5295], ["Si", 0.3337, 1.0, 0.5283], ["Si", 0.1665, 0.1672, 0.5285], ["Si", 0.3332, 0.4999, 0.5291], ["Si", 0.4987, 0.8327, 0.5296], ["Si", 0.5001, 0.3352, 0.5293], ["Si", 0.6662, 0.6676, 0.5282], ["Si", 0.8328, 0.9999, 0.5289], ["Si", 0.6662, 0.166, 0.5301], ["Si", 0.8327, 0.4993, 0.5293], ["Si", 0.001, 0.8334, 0.5284], ["Si", 0.9999, 0.3341, 0.5311], ["C", 0.1667, 0.5, 0.5159], ["C", 0.3333, 0.8333, 0.5159], ["C", 0.1667, 1.0, 0.5159], ["C", 0.3333, 0.3333, 0.5159], ["C", 0.5, 0.6667, 0.5159], ["C", 0.5, 0.1667, 0.5159], ["C", 0.6667, 0.5, 0.5159], ["C", 0.8333, 0.8333, 0.5159], ["C", 0.6667, 1.0, 0.5159], ["C", 0.8333, 0.3333, 0.5159], ["C", 0.0, 0.6667, 0.5159], ["C", 0.0, 0.1667, 0.5159], ["Si", 0.1667, 0.5, 0.4756], ["Si", 0.3333, 0.8333, 0.4756], ["Si", 0.1667, 1.0, 0.4756], ["Si", 0.3333, 0.3333, 0.4756], ["Si", 0.5, 0.6667, 0.4756], ["Si", 0.5, 0.1667, 0.4756], ["Si", 0.6667, 0.5, 0.4756], ["Si", 0.8333, 0.8333, 0.4756], ["Si", 0.6667, 1.0, 0.4756], ["Si", 0.8333, 0.3333, 0.4756], ["Si", 0.0, 0.6667, 0.4756], ["Si", 0.0, 0.1667, 0.4756], ["C", 0.1667, 0.6667, 0.4622], ["C", 0.3333, 0.0, 0.4622], ["C", 0.1667, 0.1667, 0.4622], ["C", 0.3333, 0.5, 0.4622], ["C", 0.5, 0.8333, 0.4622], ["C", 0.5, 0.3333, 0.4622], ["C", 0.6667, 0.6667, 0.4622], ["C", 0.8333, 0.0, 0.4622], ["C", 0.6667, 0.1667, 0.4622], ["C", 0.8333, 0.5, 0.4622], ["C", 0.0, 0.8333, 0.4622], ["C", 0.0, 0.3333, 0.4622], ["Si", 0.1667, 0.6667, 0.4221], ["Si", 0.3333, 0.0, 0.4221], ["Si", 0.1667, 0.1667, 0.4221], ["Si", 0.3333, 0.5, 0.4221], ["Si", 0.5, 0.8333, 0.4221], ["Si", 0.5, 0.3333, 0.4221], ["Si", 0.6667, 0.6667, 0.4221], ["Si", 0.8333, 0.0, 0.4221], ["Si", 0.6667, 0.1667, 0.4221], ["Si", 0.8333, 0.5, 0.4221], ["Si", 0.0, 0.8333, 0.4221], ["Si", 0.0, 0.3333, 0.4221], ["C", 1.0, 0.5, 0.4088], ["C", 0.1667, 0.8333, 0.4088], ["C", 0.0, 0.0, 0.4088], ["C", 0.1667, 0.3333, 0.4088], ["C", 0.3333, 0.6667, 0.4088], ["C", 0.3333, 0.1667, 0.4088], ["C", 0.5, 0.5, 0.4088], ["C", 0.6667, 0.8333, 0.4088], ["C", 0.5, 1.0, 0.4088], ["C", 0.6667, 0.3333, 0.4088], ["C", 0.8333, 0.6667, 0.4088], ["C", 0.8333, 0.1667, 0.4088], ["Si", 1.0, 0.5, 0.3685], ["Si", 0.1667, 0.8333, 0.3685], ["Si", 0.0, 0.0, 0.3685], ["Si", 0.1667, 0.3333, 0.3685], ["Si", 0.3333, 0.6667, 0.3685], ["Si", 0.3333, 0.1667, 0.3685], ["Si", 0.5, 0.5, 0.3685], ["Si", 0.6667, 0.8333, 0.3685], ["Si", 0.5, 1.0, 0.3685], ["Si", 0.6667, 0.3333, 0.3685], ["Si", 0.8333, 0.6667, 0.3685], ["Si", 0.8333, 0.1667, 0.3685], ["C", 0.1667, 0.6667, 0.3551], ["C", 0.3333, 0.0, 0.3551], ["C", 0.1667, 0.1667, 0.3551], ["C", 0.3333, 0.5, 0.3551], ["C", 0.5, 0.8333, 0.3551], ["C", 0.5, 0.3333, 0.3551], ["C", 0.6667, 0.6667, 0.3551], ["C", 0.8333, 0.0, 0.3551], ["C", 0.6667, 0.1667, 0.3551], ["C", 0.8333, 0.5, 0.3551], ["C", 0.0, 0.8333, 0.3551], ["C", 0.0, 0.3333, 0.3551], ["H", 0.1667, 0.6667, 0.3324], ["H", 0.3333, 0.0, 0.3324], ["H", 0.1667, 0.1667, 0.3324], ["H", 0.3333, 0.5, 0.3324], ["H", 0.5, 0.8333, 0.3324], ["H", 0.5, 0.3333, 0.3324], ["H", 0.6667, 0.6667, 0.3324], ["H", 0.8333, 0.0, 0.3324], ["H", 0.6667, 0.1667, 0.3324], ["H", 0.8333, 0.5, 0.3324], ["H", 0.0, 0.8333, 0.3324], ["H", 0.0, 0.3333, 0.3324], ["Si", 0.008, 0.5083, 0.9969], ["Si", 0.1582, 0.8398, 0.9984], ["Si", 0.9997, 0.0004, 0.0011], ["Si", 0.1669, 0.3327, 0.0005], ["Si", 0.3396, 0.6693, 0.0008], ["Si", 0.3405, 0.1704, 0.9997], ["Si", 0.5, 0.4998, 0.0023], ["Si", 0.6683, 0.832, 0.0026], ["Si", 0.4945, 0.9918, 0.9994], ["Si", 0.6626, 0.3308, 0.0002], ["Si", 0.8285, 0.6649, 0.0008], ["Si", 0.831, 0.1677, 0.999], ["C", 0.1701, 0.6743, 0.0114], ["C", 0.3309, 0.9992, 0.0124], ["C", 0.1699, 0.1668, 0.0129], ["C", 0.3321, 0.4996, 0.0138], ["C", 0.5025, 0.8342, 0.0147], ["C", 0.5007, 0.3345, 0.0146], ["C", 0.6658, 0.6651, 0.0158], ["C", 0.8345, 0.0038, 0.0132], ["C", 0.6623, 0.163, 0.0125], ["C", 0.8351, 0.4988, 0.0113], ["C", 0.9942, 0.8316, 0.0143], ["C", 0.9996, 0.3364, 0.0118], ["Si", 0.1669, 0.6683, 0.0527], ["Si", 0.3326, 0.9995, 0.0531], ["Si", 0.1677, 0.1667, 0.0534], ["Si", 0.333, 0.4999, 0.0539], ["Si", 0.5003, 0.8337, 0.0542], ["Si", 0.5, 0.3333, 0.0541], ["Si", 0.6667, 0.6663, 0.0547], ["Si", 0.8337, 0.0011, 0.0536], ["Si", 0.6656, 0.1656, 0.0531], ["Si", 0.8341, 0.4996, 0.0528], ["Si", 0.999, 0.8328, 0.0539], ["Si", 0.9996, 0.3343, 0.0528], ["C", 0.1667, 0.5, 0.0668], ["C", 0.3333, 0.8333, 0.0668], ["C", 0.1667, 1.0, 0.0668], ["C", 0.3333, 0.3333, 0.0668], ["C", 0.5, 0.6667, 0.0668], ["C", 0.5, 0.1667, 0.0668], ["C", 0.6667, 0.5, 0.0668], ["C", 0.8333, 0.8333, 0.0668], ["C", 0.6667, 1.0, 0.0668], ["C", 0.8333, 0.3333, 0.0668], ["C", 0.0, 0.6667, 0.0668], ["C", 0.0, 0.1667, 0.0668], ["Si", 0.1667, 0.5, 0.1071], ["Si", 0.3333, 0.8333, 0.1071], ["Si", 0.1667, 1.0, 0.1071], ["Si", 0.3333, 0.3333, 0.1071], ["Si", 0.5, 0.6667, 0.1071], ["Si", 0.5, 0.1667, 0.1071], ["Si", 0.6667, 0.5, 0.1071], ["Si", 0.8333, 0.8333, 0.1071], ["Si", 0.6667, 1.0, 0.1071], ["Si", 0.8333, 0.3333, 0.1071], ["Si", 0.0, 0.6667, 0.1071], ["Si", 0.0, 0.1667, 0.1071], ["C", 0.1667, 0.6667, 0.1205], ["C", 0.3333, 0.0, 0.1205], ["C", 0.1667, 0.1667, 0.1205], ["C", 0.3333, 0.5, 0.1205], ["C", 0.5, 0.8333, 0.1205], ["C", 0.5, 0.3333, 0.1205], ["C", 0.6667, 0.6667, 0.1205], ["C", 0.8333, 0.0, 0.1205], ["C", 0.6667, 0.1667, 0.1205], ["C", 0.8333, 0.5, 0.1205], ["C", 0.0, 0.8333, 0.1205], ["C", 0.0, 0.3333, 0.1205], ["Si", 0.1667, 0.6667, 0.1606], ["Si", 0.3333, 0.0, 0.1606], ["Si", 0.1667, 0.1667, 0.1606], ["Si", 0.3333, 0.5, 0.1606], ["Si", 0.5, 0.8333, 0.1606], ["Si", 0.5, 0.3333, 0.1606], ["Si", 0.6667, 0.6667, 0.1606], ["Si", 0.8333, 0.0, 0.1606], ["Si", 0.6667, 0.1667, 0.1606], ["Si", 0.8333, 0.5, 0.1606], ["Si", 0.0, 0.8333, 0.1606], ["Si", 0.0, 0.3333, 0.1606], ["C", 1.0, 0.5, 0.1739], ["C", 0.1667, 0.8333, 0.1739], ["C", 0.0, 0.0, 0.1739], ["C", 0.1667, 0.3333, 0.1739], ["C", 0.3333, 0.6667, 0.1739], ["C", 0.3333, 0.1667, 0.1739], ["C", 0.5, 0.5, 0.1739], ["C", 0.6667, 0.8333, 0.1739], ["C", 0.5, 1.0, 0.1739], ["C", 0.6667, 0.3333, 0.1739], ["C", 0.8333, 0.6667, 0.1739], ["C", 0.8333, 0.1667, 0.1739], ["Si", 1.0, 0.5, 0.2141], ["Si", 0.1667, 0.8333, 0.2141], ["Si", 0.0, 0.0, 0.2141], ["Si", 0.1667, 0.3333, 0.2141], ["Si", 0.3333, 0.6667, 0.2141], ["Si", 0.3333, 0.1667, 0.2141], ["Si", 0.5, 0.5, 0.2141], ["Si", 0.6667, 0.8333, 0.2141], ["Si", 0.5, 1.0, 0.2141], ["Si", 0.6667, 0.3333, 0.2141], ["Si", 0.8333, 0.6667, 0.2141], ["Si", 0.8333, 0.1667, 0.2141], ["C", 0.1667, 0.6667, 0.2276], ["C", 0.3333, 0.0, 0.2276], ["C", 0.1667, 0.1667, 0.2276], ["C", 0.3333, 0.5, 0.2276], ["C", 0.5, 0.8333, 0.2276], ["C", 0.5, 0.3333, 0.2276], ["C", 0.6667, 0.6667, 0.2276], ["C", 0.8333, 0.0, 0.2276], ["C", 0.6667, 0.1667, 0.2276], ["C", 0.8333, 0.5, 0.2276], ["C", 0.0, 0.8333, 0.2276], ["C", 0.0, 0.3333, 0.2276], ["H", 0.1667, 0.6667, 0.2503], ["H", 0.3333, 0.0, 0.2503], ["H", 0.1667, 0.1667, 0.2503], ["H", 0.3333, 0.5, 0.2503], ["H", 0.5, 0.8333, 0.2503], ["H", 0.5, 0.3333, 0.2503], ["H", 0.6667, 0.6667, 0.2503], ["H", 0.8333, 0.0, 0.2503], ["H", 0.6667, 0.1667, 0.2503], ["H", 0.8333, 0.5, 0.2503], ["H", 0.0, 0.8333, 0.2503], ["H", 0.0, 0.3333, 0.2503], ["N", 0.9267, 0.8854, 0.7241], ["O", 0.3199, 0.633, 0.7404], ["B", 0.3235, 0.9318, 0.6314], ["O", 0.6314, 0.6766, 0.9218], ["B", 0.0463, 0.0323, 0.8609], ["B", 0.5062, 0.2283, 0.9517], ["N", 0.9901, 0.566, 0.9066], ["O", 0.8108, 0.385, 0.7841], ["O", 0.9565, 0.8898, 0.7951], ["O", 0.8572, 0.9804, 0.656], ["B", 0.4652, 0.585, 0.6784], ["B", 0.9773, 0.5353, 0.6984], ["N", 0.8816, 0.5669, 0.7153], ["B", 0.2232, 0.2133, 0.8945], ["Si", 0.6161, 0.3668, 0.6498], ["O", 0.5103, 0.1937, 0.9241], ["B", 0.6997, 0.3761, 0.8009], ["Si", 0.1449, 0.3402, 0.9332], ["O", 0.2002, 0.0114, 0.7084], ["B", 0.6541, 0.8177, 0.9182], ["Si", 0.1169, 0.5973, 0.9308], ["Si", 0.0014, 0.969, 0.6481], ["Si", 0.2874, 0.2315, 0.6386], ["N", 0.7684, 0.9373, 0.8146], ["O", 0.5181, 0.5123, 0.9674], ["Si", 0.0987, 0.9463, 0.736], ["O", 0.4499, 0.4899, 0.7593], ["N", 0.6715, 0.8358, 0.6195], ["O", 0.7373, 0.6314, 0.7521], ["B", 0.6458, 0.9553, 0.712], ["B", 0.7763, 0.9757, 0.6324], ["O", 0.1717, 0.329, 0.9664], ["O", 0.1947, 0.5018, 0.9239], ["Si", 0.6555, 0.6584, 0.9549], ["O", 0.1355, 0.7343, 0.8343], ["O", 0.4748, 0.9601, 0.9647], ["O", 0.3034, 0.6289, 0.6178], ["B", 0.1026, 0.9555, 0.7884], ["O", 0.2574, 0.7636, 0.93], ["O", 0.7268, 0.9195, 0.7281], ["O", 0.6511, 0.2671, 0.6703], ["B", 0.8704, 0.296, 0.7819], ["O", 0.807, 0.1054, 0.6193], ["B", 0.5947, 0.6935, 0.6329], ["O", 0.0157, 0.0468, 0.8332], ["O", 0.5804, 0.6809, 0.6621], ["O", 0.1231, 0.8556, 0.9643], ["O", 0.6958, 0.3031, 0.7264], ["O", 0.0796, 0.4279, 0.6473], ["O", 0.9815, 0.3283, 0.7636], ["O", 0.1824, 0.5405, 0.8543], ["O", 0.7015, 0.087, 0.699], ["O", 0.4748, 0.5603, 0.7065], ["O", 0.196, 0.8533, 0.6164], ["Si", 0.6075, 0.5618, 0.7748], ["Si", 0.7186, 0.2509, 0.8533], ["B", 0.2282, 0.8374, 0.8147], ["O", 0.526, 0.5656, 0.6168], ["Si", 0.8921, 0.6475, 0.6407], ["O", 0.6365, 0.3124, 0.9656], ["Si", 0.3601, 0.5081, 0.7332], ["O", 0.0332, 0.533, 0.9623], ["B", 0.0248, 0.5168, 0.6467], ["O", 0.1555, 0.1102, 0.6584], ["O", 0.0138, 0.586, 0.671], ["O", 0.324, 0.1461, 0.6145], ["O", 0.2001, 0.9365, 0.8037], ["O", 0.2514, 0.2924, 0.9173], ["B", 0.7755, 0.0783, 0.8192], ["O", 0.7448, 0.1177, 0.8447], ["O", 0.3698, 0.6792, 0.9667], ["B", 0.163, 0.6356, 0.8448], ["O", 0.6458, 0.3331, 0.6177], ["N", 0.2321, 0.3369, 0.6199], ["O", 0.352, 0.8344, 0.8088], ["O", 0.9382, 0.92, 0.8764], ["B", 0.6209, 0.1972, 0.9084], ["O", 0.374, 0.1804, 0.9651], ["Si", 0.8839, 0.7074, 0.7341], ["O", 0.1536, 0.0441, 0.7647], ["Si", 0.2445, 0.4826, 0.6375], ["O", 0.3822, 0.8838, 0.7588], ["N", 0.1799, 0.1325, 0.8728], ["O", 0.1993, 0.3699, 0.7282], ["Si", 0.3648, 0.7925, 0.7299], ["N", 0.959, 0.4034, 0.712], ["O", 0.0023, 0.9938, 0.9664], ["B", 0.874, 0.9849, 0.7255], ["O", 0.9774, 0.8092, 0.6564], ["O", 0.8157, 0.1693, 0.7966], ["O", 0.7413, 0.5321, 0.657], ["O", 0.9599, 0.1343, 0.725], ["O", 0.6675, 0.8075, 0.9684], ["O", 0.4565, 0.9794, 0.6183], ["B", 0.9126, 0.9089, 0.9049], ["O", 0.6067, 0.2035, 0.8795], ["B", 0.0413, 0.9086, 0.951], ["Si", 0.3056, 0.9623, 0.6938], ["O", 0.4455, 0.3252, 0.6547], ["O", 0.0095, 0.994, 0.6141], ["O", 0.2526, 0.8032, 0.7081], ["O", 0.6637, 0.3034, 0.8264], ["Si", 0.0248, 0.3072, 0.7312], ["O", 0.8204, 0.164, 0.9645], ["O", 0.3154, 0.9531, 0.6599], ["O", 0.4581, 0.0854, 0.7066], ["O", 0.5043, 0.854, 0.7094], ["B", 0.9101, 0.951, 0.8152], ["O", 0.6283, 0.6891, 0.7965], ["O", 0.7388, 0.1944, 0.919], ["O", 0.0011, 0.8862, 0.923], ["O", 0.5399, 0.8433, 0.9214], ["N", 0.9724, 0.5545, 0.6225], ["O", 0.3294, 0.5129, 0.667], ["B", 0.4303, 0.8603, 0.7843], ["O", 0.8707, 0.3933, 0.8641], ["O", 0.6218, 0.4395, 0.7928], ["O", 0.8257, 0.6879, 0.6134], ["O", 0.5567, 0.8603, 0.785], ["O", 0.0497, 0.7814, 0.7482], ["O", 0.7928, 0.9223, 0.9129], ["B", 0.8326, 0.4165, 0.7224], ["Si", 0.6265, 0.1862, 0.7002], ["B", 0.8433, 0.1974, 0.9361], ["O", 0.9763, 0.2376, 0.9244], ["B", 0.6492, 0.8258, 0.7988], ["O", 0.8039, 0.6623, 0.9658], ["Si", 0.4138, 0.8137, 0.9444], ["B", 0.9352, 0.4792, 0.8855]]}, "structure_after_r2scan": {"lattice_angstrom": [[9.228, 5.328, 0.0], [-9.228, 5.328, 0.0], [0.0, 0.0, 47.031]], "sites_fractional": [["Si", 0.993, 0.5092, 0.5867], ["Si", 0.1723, 0.8367, 0.5817], ["Si", 0.0014, 0.9965, 0.5804], ["Si", 0.1771, 0.3294, 0.5845], ["Si", 0.3263, 0.6588, 0.5828], ["Si", 0.3329, 0.164, 0.5803], ["Si", 0.505, 0.5127, 0.5824], ["Si", 0.6667, 0.8338, 0.5823], ["Si", 0.493, 0.9954, 0.5835], ["Si", 0.6618, 0.3331, 0.5833], ["Si", 0.8314, 0.6694, 0.5797], ["Si", 0.8291, 0.156, 0.5856], ["C", 0.1634, 0.6649, 0.57], ["C", 0.3351, 0.0007, 0.5675], ["C", 0.1664, 0.1649, 0.5682], ["C", 0.3332, 0.4991, 0.5688], ["C", 0.4958, 0.8298, 0.5705], ["C", 0.4988, 0.338, 0.57], ["C", 0.6677, 0.6711, 0.5673], ["C", 0.834, 0.9989, 0.5687], ["C", 0.6651, 0.1645, 0.5717], ["C", 0.8291, 0.4983, 0.5695], ["C", 0.0035, 0.832, 0.5681], ["C", 0.0006, 0.3343, 0.5758], ["Si", 0.1655, 0.6658, 0.5296], ["Si", 0.3337, 0.9998, 0.5284], ["Si", 0.1666, 0.167, 0.5287], ["Si", 0.3333, 0.4997, 0.5291], ["Si", 0.4988, 0.8324, 0.5297], ["Si", 0.5, 0.335, 0.5294], ["Si", 0.6664, 0.6675, 0.5283], ["Si", 0.8331, 0.9997, 0.529], ["Si", 0.6663, 0.1659, 0.5302], ["Si", 0.8329, 0.4992, 0.5294], ["Si", 0.0011, 0.8331, 0.5285], ["Si", 0.0001, 0.3339, 0.5311], ["C", 0.1667, 0.5, 0.5159], ["C", 0.3333, 0.8333, 0.5159], ["C", 0.1667, 1.0, 0.5159], ["C", 0.3333, 0.3333, 0.5159], ["C", 0.5, 0.6667, 0.5159], ["C", 0.5, 0.1667, 0.5159], ["C", 0.6667, 0.5, 0.5159], ["C", 0.8333, 0.8333, 0.5159], ["C", 0.6667, 1.0, 0.5159], ["C", 0.8333, 0.3333, 0.5159], ["C", 0.0, 0.6667, 0.5159], ["C", 0.0, 0.1667, 0.5159], ["Si", 0.1667, 0.5, 0.4756], ["Si", 0.3333, 0.8333, 0.4756], ["Si", 0.1667, 1.0, 0.4756], ["Si", 0.3333, 0.3333, 0.4756], ["Si", 0.5, 0.6667, 0.4756], ["Si", 0.5, 0.1667, 0.4756], ["Si", 0.6667, 0.5, 0.4756], ["Si", 0.8333, 0.8333, 0.4756], ["Si", 0.6667, 1.0, 0.4756], ["Si", 0.8333, 0.3333, 0.4756], ["Si", 0.0, 0.6667, 0.4756], ["Si", 0.0, 0.1667, 0.4756], ["C", 0.1667, 0.6667, 0.4622], ["C", 0.3333, 0.0, 0.4622], ["C", 0.1667, 0.1667, 0.4622], ["C", 0.3333, 0.5, 0.4622], ["C", 0.5, 0.8333, 0.4622], ["C", 0.5, 0.3333, 0.4622], ["C", 0.6667, 0.6667, 0.4622], ["C", 0.8333, 0.0, 0.4622], ["C", 0.6667, 0.1667, 0.4622], ["C", 0.8333, 0.5, 0.4622], ["C", 0.0, 0.8333, 0.4622], ["C", 0.0, 0.3333, 0.4622], ["Si", 0.1667, 0.6667, 0.4221], ["Si", 0.3333, 0.0, 0.4221], ["Si", 0.1667, 0.1667, 0.4221], ["Si", 0.3333, 0.5, 0.4221], ["Si", 0.5, 0.8333, 0.4221], ["Si", 0.5, 0.3333, 0.4221], ["Si", 0.6667, 0.6667, 0.4221], ["Si", 0.8333, 0.0, 0.4221], ["Si", 0.6667, 0.1667, 0.4221], ["Si", 0.8333, 0.5, 0.4221], ["Si", 0.0, 0.8333, 0.4221], ["Si", 0.0, 0.3333, 0.4221], ["C", 1.0, 0.5, 0.4088], ["C", 0.1667, 0.8333, 0.4088], ["C", 0.0, 0.0, 0.4088], ["C", 0.1667, 0.3333, 0.4088], ["C", 0.3333, 0.6667, 0.4088], ["C", 0.3333, 0.1667, 0.4088], ["C", 0.5, 0.5, 0.4088], ["C", 0.6667, 0.8333, 0.4088], ["C", 0.5, 1.0, 0.4088], ["C", 0.6667, 0.3333, 0.4088], ["C", 0.8333, 0.6667, 0.4088], ["C", 0.8333, 0.1667, 0.4088], ["Si", 1.0, 0.5, 0.3685], ["Si", 0.1667, 0.8333, 0.3685], ["Si", 0.0, 0.0, 0.3685], ["Si", 0.1667, 0.3333, 0.3685], ["Si", 0.3333, 0.6667, 0.3685], ["Si", 0.3333, 0.1667, 0.3685], ["Si", 0.5, 0.5, 0.3685], ["Si", 0.6667, 0.8333, 0.3685], ["Si", 0.5, 1.0, 0.3685], ["Si", 0.6667, 0.3333, 0.3685], ["Si", 0.8333, 0.6667, 0.3685], ["Si", 0.8333, 0.1667, 0.3685], ["C", 0.1667, 0.6667, 0.3551], ["C", 0.3333, 0.0, 0.3551], ["C", 0.1667, 0.1667, 0.3551], ["C", 0.3333, 0.5, 0.3551], ["C", 0.5, 0.8333, 0.3551], ["C", 0.5, 0.3333, 0.3551], ["C", 0.6667, 0.6667, 0.3551], ["C", 0.8333, 0.0, 0.3551], ["C", 0.6667, 0.1667, 0.3551], ["C", 0.8333, 0.5, 0.3551], ["C", 0.0, 0.8333, 0.3551], ["C", 0.0, 0.3333, 0.3551], ["H", 0.1667, 0.6667, 0.3324], ["H", 0.3333, 0.0, 0.3324], ["H", 0.1667, 0.1667, 0.3324], ["H", 0.3333, 0.5, 0.3324], ["H", 0.5, 0.8333, 0.3324], ["H", 0.5, 0.3333, 0.3324], ["H", 0.6667, 0.6667, 0.3324], ["H", 0.8333, 0.0, 0.3324], ["H", 0.6667, 0.1667, 0.3324], ["H", 0.8333, 0.5, 0.3324], ["H", 0.0, 0.8333, 0.3324], ["H", 0.0, 0.3333, 0.3324], ["Si", 0.0083, 0.5074, 0.9969], ["Si", 0.1585, 0.8387, 0.9985], ["Si", 0.0002, 0.0001, 0.001], ["Si", 0.1674, 0.3323, 0.0004], ["Si", 0.3395, 0.6686, 0.0007], ["Si", 0.3413, 0.1696, 0.9993], ["Si", 0.5002, 0.4992, 0.0021], ["Si", 0.6683, 0.8313, 0.0025], ["Si", 0.4949, 0.9909, 0.9993], ["Si", 0.6634, 0.3302, 0.9999], ["Si", 0.8289, 0.6645, 0.0008], ["Si", 0.8317, 0.1666, 0.9991], ["C", 0.1701, 0.6733, 0.0115], ["C", 0.3314, 0.9987, 0.0123], ["C", 0.1706, 0.1666, 0.0127], ["C", 0.3323, 0.499, 0.0137], ["C", 0.5026, 0.8335, 0.0146], ["C", 0.5012, 0.3341, 0.0144], ["C", 0.666, 0.6646, 0.0157], ["C", 0.8347, 0.0027, 0.0132], ["C", 0.6631, 0.1626, 0.0123], ["C", 0.8355, 0.4985, 0.0112], ["C", 0.9946, 0.8312, 0.0143], ["C", 0.0001, 0.3357, 0.0117], ["Si", 0.1671, 0.6683, 0.0526], ["Si", 0.3326, 0.9994, 0.053], ["Si", 0.168, 0.1666, 0.0532], ["Si", 0.3331, 0.4998, 0.0537], ["Si", 0.5004, 0.8337, 0.0541], ["Si", 0.5, 0.3332, 0.0539], ["Si", 0.6667, 0.6661, 0.0546], ["Si", 0.8336, 0.0007, 0.0535], ["Si", 0.6656, 0.1653, 0.053], ["Si", 0.834, 0.4994, 0.0527], ["Si", 0.9989, 0.8326, 0.0538], ["Si", 0.9997, 0.3341, 0.0527], ["C", 0.1667, 0.5, 0.0668], ["C", 0.3333, 0.8333, 0.0668], ["C", 0.1667, 1.0, 0.0668], ["C", 0.3333, 0.3333, 0.0668], ["C", 0.5, 0.6667, 0.0668], ["C", 0.5, 0.1667, 0.0668], ["C", 0.6667, 0.5, 0.0668], ["C", 0.8333, 0.8333, 0.0668], ["C", 0.6667, 1.0, 0.0668], ["C", 0.8333, 0.3333, 0.0668], ["C", 0.0, 0.6667, 0.0668], ["C", 0.0, 0.1667, 0.0668], ["Si", 0.1667, 0.5, 0.1071], ["Si", 0.3333, 0.8333, 0.1071], ["Si", 0.1667, 1.0, 0.1071], ["Si", 0.3333, 0.3333, 0.1071], ["Si", 0.5, 0.6667, 0.1071], ["Si", 0.5, 0.1667, 0.1071], ["Si", 0.6667, 0.5, 0.1071], ["Si", 0.8333, 0.8333, 0.1071], ["Si", 0.6667, 1.0, 0.1071], ["Si", 0.8333, 0.3333, 0.1071], ["Si", 0.0, 0.6667, 0.1071], ["Si", 0.0, 0.1667, 0.1071], ["C", 0.1667, 0.6667, 0.1205], ["C", 0.3333, 0.0, 0.1205], ["C", 0.1667, 0.1667, 0.1205], ["C", 0.3333, 0.5, 0.1205], ["C", 0.5, 0.8333, 0.1205], ["C", 0.5, 0.3333, 0.1205], ["C", 0.6667, 0.6667, 0.1205], ["C", 0.8333, 0.0, 0.1205], ["C", 0.6667, 0.1667, 0.1205], ["C", 0.8333, 0.5, 0.1205], ["C", 0.0, 0.8333, 0.1205], ["C", 0.0, 0.3333, 0.1205], ["Si", 0.1667, 0.6667, 0.1606], ["Si", 0.3333, 0.0, 0.1606], ["Si", 0.1667, 0.1667, 0.1606], ["Si", 0.3333, 0.5, 0.1606], ["Si", 0.5, 0.8333, 0.1606], ["Si", 0.5, 0.3333, 0.1606], ["Si", 0.6667, 0.6667, 0.1606], ["Si", 0.8333, 0.0, 0.1606], ["Si", 0.6667, 0.1667, 0.1606], ["Si", 0.8333, 0.5, 0.1606], ["Si", 0.0, 0.8333, 0.1606], ["Si", 0.0, 0.3333, 0.1606], ["C", 1.0, 0.5, 0.1739], ["C", 0.1667, 0.8333, 0.1739], ["C", 0.0, 0.0, 0.1739], ["C", 0.1667, 0.3333, 0.1739], ["C", 0.3333, 0.6667, 0.1739], ["C", 0.3333, 0.1667, 0.1739], ["C", 0.5, 0.5, 0.1739], ["C", 0.6667, 0.8333, 0.1739], ["C", 0.5, 1.0, 0.1739], ["C", 0.6667, 0.3333, 0.1739], ["C", 0.8333, 0.6667, 0.1739], ["C", 0.8333, 0.1667, 0.1739], ["Si", 1.0, 0.5, 0.2141], ["Si", 0.1667, 0.8333, 0.2141], ["Si", 0.0, 0.0, 0.2141], ["Si", 0.1667, 0.3333, 0.2141], ["Si", 0.3333, 0.6667, 0.2141], ["Si", 0.3333, 0.1667, 0.2141], ["Si", 0.5, 0.5, 0.2141], ["Si", 0.6667, 0.8333, 0.2141], ["Si", 0.5, 1.0, 0.2141], ["Si", 0.6667, 0.3333, 0.2141], ["Si", 0.8333, 0.6667, 0.2141], ["Si", 0.8333, 0.1667, 0.2141], ["C", 0.1667, 0.6667, 0.2276], ["C", 0.3333, 0.0, 0.2276], ["C", 0.1667, 0.1667, 0.2276], ["C", 0.3333, 0.5, 0.2276], ["C", 0.5, 0.8333, 0.2276], ["C", 0.5, 0.3333, 0.2276], ["C", 0.6667, 0.6667, 0.2276], ["C", 0.8333, 0.0, 0.2276], ["C", 0.6667, 0.1667, 0.2276], ["C", 0.8333, 0.5, 0.2276], ["C", 0.0, 0.8333, 0.2276], ["C", 0.0, 0.3333, 0.2276], ["H", 0.1667, 0.6667, 0.2503], ["H", 0.3333, 0.0, 0.2503], ["H", 0.1667, 0.1667, 0.2503], ["H", 0.3333, 0.5, 0.2503], ["H", 0.5, 0.8333, 0.2503], ["H", 0.5, 0.3333, 0.2503], ["H", 0.6667, 0.6667, 0.2503], ["H", 0.8333, 0.0, 0.2503], ["H", 0.6667, 0.1667, 0.2503], ["H", 0.8333, 0.5, 0.2503], ["H", 0.0, 0.8333, 0.2503], ["H", 0.0, 0.3333, 0.2503], ["N", 0.9336, 0.8747, 0.7222], ["O", 0.3289, 0.6253, 0.7397], ["B", 0.3274, 0.9288, 0.6313], ["O", 0.6329, 0.6762, 0.9217], ["B", 0.0521, 0.0335, 0.8613], ["B", 0.5093, 0.227, 0.9513], ["N", 0.9887, 0.5647, 0.9067], ["O", 0.8192, 0.3712, 0.7827], ["O", 0.9749, 0.892, 0.7961], ["O", 0.8602, 0.9787, 0.6558], ["B", 0.4693, 0.581, 0.6782], ["B", 0.9944, 0.5311, 0.6987], ["N", 0.8981, 0.5613, 0.7157], ["B", 0.2253, 0.2107, 0.8947], ["Si", 0.6203, 0.3634, 0.65], ["O", 0.5157, 0.1939, 0.9234], ["B", 0.7103, 0.3654, 0.8], ["Si", 0.1465, 0.3388, 0.9332], ["O", 0.21, 0.0068, 0.7082], ["B", 0.6545, 0.8167, 0.9181], ["Si", 0.116, 0.5954, 0.9307], ["Si", 0.0042, 0.9672, 0.6482], ["Si", 0.2912, 0.2296, 0.6388], ["N", 0.7754, 0.9263, 0.8145], ["O", 0.5192, 0.512, 0.9673], ["Si", 0.1049, 0.9422, 0.7352], ["O", 0.4624, 0.4852, 0.7589], ["N", 0.673, 0.8339, 0.6196], ["O", 0.7492, 0.6226, 0.7516], ["B", 0.6558, 0.9497, 0.7112], ["B", 0.7775, 0.9733, 0.6325], ["O", 0.1736, 0.3289, 0.9663], ["O", 0.1931, 0.4992, 0.9237], ["Si", 0.6564, 0.6579, 0.9548], ["O", 0.1839, 0.7968, 0.8385], ["O", 0.4744, 0.9585, 0.9645], ["O", 0.3037, 0.6261, 0.6176], ["B", 0.1185, 0.9673, 0.7878], ["O", 0.2575, 0.7614, 0.9296], ["O", 0.7376, 0.9174, 0.7279], ["O", 0.6543, 0.2601, 0.6696], ["B", 0.8658, 0.2719, 0.78], ["O", 0.8063, 0.1023, 0.6193], ["B", 0.5979, 0.6912, 0.6328], ["O", 0.0222, 0.05, 0.8336], ["O", 0.5852, 0.6763, 0.662], ["O", 0.1232, 0.8536, 0.9643], ["O", 0.7085, 0.2972, 0.7251], ["O", 0.081, 0.4222, 0.6459], ["O", 0.9775, 0.2964, 0.7625], ["O", 0.2068, 0.5906, 0.8596], ["O", 0.7096, 0.0799, 0.6975], ["O", 0.4798, 0.5493, 0.7058], ["O", 0.1993, 0.8516, 0.6164], ["Si", 0.6198, 0.5514, 0.7744], ["Si", 0.7327, 0.2459, 0.8533], ["B", 0.2674, 0.8808, 0.8157], ["O", 0.5269, 0.5638, 0.6166], ["Si", 0.893, 0.6449, 0.6405], ["O", 0.6385, 0.3115, 0.9653], ["Si", 0.3694, 0.5, 0.7332], ["O", 0.0343, 0.5318, 0.9623], ["B", 0.031, 0.5155, 0.6467], ["O", 0.1591, 0.1074, 0.6585], ["O", 0.0309, 0.5855, 0.6715], ["O", 0.3268, 0.1441, 0.6147], ["O", 0.231, 0.9666, 0.8015], ["O", 0.2535, 0.2929, 0.917], ["B", 0.7765, 0.0644, 0.8183], ["O", 0.7601, 0.1141, 0.8441], ["O", 0.3696, 0.6784, 0.9666], ["B", 0.1999, 0.6926, 0.8498], ["O", 0.6483, 0.3335, 0.6176], ["N", 0.2384, 0.3362, 0.62], ["O", 0.3875, 0.8711, 0.8094], ["O", 0.9413, 0.9216, 0.8764], ["B", 0.6257, 0.194, 0.908], ["O", 0.3769, 0.1784, 0.9646], ["Si", 0.8956, 0.7003, 0.7335], ["O", 0.1545, 0.0467, 0.7628], ["Si", 0.248, 0.481, 0.6375], ["O", 0.4, 0.8797, 0.7587], ["N", 0.1878, 0.1289, 0.8731], ["O", 0.2092, 0.3601, 0.729], ["Si", 0.3771, 0.7864, 0.7298], ["N", 0.9733, 0.397, 0.712], ["O", 0.0033, 0.9928, 0.9663], ["B", 0.883, 0.9758, 0.7235], ["O", 0.9795, 0.8063, 0.6561], ["O", 0.7953, 0.1433, 0.7943], ["O", 0.7468, 0.5278, 0.6579], ["O", 0.9736, 0.1242, 0.7214], ["O", 0.6675, 0.8063, 0.9683], ["O", 0.4598, 0.9779, 0.6181], ["B", 0.9134, 0.9081, 0.9048], ["O", 0.6163, 0.1983, 0.8788], ["B", 0.0413, 0.9064, 0.9511], ["Si", 0.3148, 0.9564, 0.694], ["O", 0.4498, 0.3231, 0.6551], ["O", 0.0122, 0.9924, 0.6143], ["O", 0.264, 0.7986, 0.7084], ["O", 0.6815, 0.3019, 0.8263], ["Si", 0.0335, 0.2937, 0.7301], ["O", 0.8228, 0.1605, 0.9646], ["O", 0.3207, 0.9481, 0.66], ["O", 0.4682, 0.0789, 0.7066], ["O", 0.5146, 0.8465, 0.7088], ["B", 0.9207, 0.9489, 0.8157], ["O", 0.6481, 0.6766, 0.7972], ["O", 0.7413, 0.1896, 0.9192], ["O", 0.0005, 0.8838, 0.9231], ["O", 0.5398, 0.8414, 0.9212], ["N", 0.9753, 0.5536, 0.623], ["O", 0.3322, 0.5166, 0.6671], ["B", 0.4494, 0.8618, 0.7845], ["O", 0.8853, 0.3854, 0.8646], ["O", 0.6295, 0.424, 0.7912], ["O", 0.8229, 0.6816, 0.6136], ["O", 0.5561, 0.8295, 0.7854], ["O", 0.0606, 0.7803, 0.7483], ["O", 0.7933, 0.921, 0.9127], ["B", 0.8464, 0.4094, 0.7219], ["Si", 0.6356, 0.1799, 0.6993], ["B", 0.8456, 0.1929, 0.9363], ["O", 0.9785, 0.2327, 0.9245], ["B", 0.6591, 0.8096, 0.799], ["O", 0.8048, 0.6627, 0.9658], ["Si", 0.4136, 0.8122, 0.9443], ["B", 0.9423, 0.4754, 0.8858]]}, "definitions": "The barrier for holes is the channel's valence edge less the insulator's, and that for electrons is the insulator's conduction edge less the channel's. By our own rule, the glass's valence edge passes over one filled level for every 20 anions, which in oxides usually puts it 0.2 to 0.7 eV under the highest, and with nitrogen can put it further. Its conduction edge passes over up to as many empty levels that are spread over fewer than ten atoms.", "run_times": ["r²SCAN and HSE06 on the channel's crystal (8 atoms): 8 s on 16 vCPUs (Intel Xeon).", "melt, quench and vibrations of the glass with PET-MAD, 6 runs (131 atoms): 1,328 to 3,482 s each on 4 vCPUs (AMD EPYC, Intel Xeon).", "r²SCAN relaxation of the glass in the DFT code, 6 runs (131 atoms): 194 to 590 s each on 16 vCPUs (Intel Xeon).", "levels of the glass in the DFT code, once with HSE06 and twice with dielectric-dependent PBE0, 6 runs (131 atoms): 362 to 572 s each on 16 vCPUs (Intel Xeon).", "melt and quench of the insulator on the channel with PET-MAD, 10 runs (297 atoms): 783 to 3,584 s each on 16 vCPUs (AMD EPYC, Intel Xeon).", "r²SCAN relaxation of the stack in the DFT code, 10 runs (393 atoms): 177 to 588 s each on 16 vCPUs (Intel Xeon)."]}